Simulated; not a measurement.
{"material": "amorphous As₁₃Se₄₁S₃₁Te₁₅", "nominal_atomic_percent": {"As": 13.0, "S": 31.0, "Se": 41.0, "Te": 15.0}, "how_its_cells_were_made": "A learned potential (a NEP) cooled 6 melts of about 100 atoms (starting temperature 1200 K) at 0.7 K/ps, under 0.3 GPa, and another, PET-MAD, annealed them. VASP, in r²SCAN+rVV10 without spin, then relaxed each glass's atoms and volume at 0 K. The melts were cooled under a load, which was chosen to bring six trial glasses near their measured densities. So fast a quench leaves more disorder than a real glass has, and the composition may really crystallise or unmix.", "cell": "Number 3 of 5. One cell's values scatter about the glass's.", "atoms_in_the_cell": {"As": 12, "S": 30, "Se": 40, "Te": 15}, "structure": {"method": "A learned potential's quench, last relaxed in r²SCAN+rVV10 by our DFT code.", "cubic_cell_side_angstrom": 14.206, "positions_angstrom": {"As": [[4.02, 11.39, 11.78], [7.65, 6.95, 13.77], [1.85, 12.62, 5.8], [8.55, 9.68, 11.84], [1.92, 7.25, 7.63], [13.45, 9.1, 8.83], [1.95, 4.81, 1.26], [2.74, 5.81, 4.32], [6.51, 7.61, 4.29], [13.66, 5.87, 11.41], [6.05, 10.1, 9.06], [2.37, 0.65, 13.63]], "S": [[3.69, 3.9, 0.3], [13.25, 2.14, 4.22], [8.38, 13.52, 1.84], [1.38, 9.64, 3.81], [7.47, 4.68, 10.99], [7.76, 12.09, 6.73], [3.79, 7.93, 6.47], [2.03, 3.89, 3.38], [2.57, 13.51, 9.37], [14.02, 11.22, 9.29], [1.77, 11.55, 12.08], [6.52, 9.24, 2.57], [2.43, 0.46, 5.0], [12.11, 1.6, 10.47], [1.16, 0.23, 10.53], [4.56, 9.83, 2.87], [6.79, 8.91, 13.0], [0.74, 9.13, 7.15], [4.3, 13.28, 10.46], [4.41, 4.76, 5.49], [4.15, 0.82, 0.91], [12.37, 4.47, 8.39], [13.99, 5.43, 9.11], [7.55, 5.9, 3.42], [5.61, 6.88, 0.53], [8.45, 13.99, 7.18], [11.57, 6.76, 11.39], [10.64, 5.06, 12.13], [9.93, 8.92, 8.97], [4.92, 6.27, 6.9]], "Se": [[13.64, 0.36, 7.44], [5.76, 2.13, 3.35], [3.95, 11.8, 6.65], [2.28, 7.96, 0.8], [6.78, 1.56, 9.83], [11.19, 5.79, 6.83], [12.32, 11.85, 10.6], [11.7, 1.86, 12.64], [11.59, 5.45, 2.72], [2.61, 7.15, 12.85], [11.3, 3.24, 2.01], [1.76, 12.53, 14.06], [3.87, 9.71, 10.08], [0.97, 5.74, 5.97], [9.53, 10.96, 13.71], [10.1, 3.89, 6.06], [11.25, 6.81, 0.84], [13.16, 0.08, 3.62], [10.24, 0.93, 9.52], [0.56, 1.31, 0.9], [7.23, 11.43, 10.79], [9.27, 8.03, 1.12], [4.05, 4.66, 9.82], [6.63, 7.83, 9.6], [3.54, 10.02, 0.93], [11.41, 9.51, 7.47], [0.78, 7.89, 11.5], [13.78, 9.09, 2.69], [1.75, 11.82, 3.51], [12.07, 13.98, 13.62], [9.09, 0.75, 5.17], [8.63, 10.64, 3.37], [8.52, 1.26, 0.68], [0.18, 3.5, 0.2], [0.97, 2.38, 9.92], [12.01, 9.29, 4.19], [7.0, 3.75, 12.89], [4.63, 13.04, 1.79], [10.98, 11.35, 3.61], [9.55, 4.07, 10.48]], "Te": [[6.76, 12.22, 0.63], [9.91, 13.15, 12.44], [5.98, 1.38, 12.17], [8.56, 7.04, 8.02], [4.83, 2.67, 8.49], [10.74, 12.66, 8.75], [6.0, 12.27, 5.08], [0.78, 1.93, 6.08], [12.05, 13.13, 5.71], [5.59, 4.95, 1.99], [8.8, 2.8, 2.67], [2.47, 3.63, 11.58], [7.65, 3.83, 7.18], [6.6, 1.58, 5.55], [8.51, 8.94, 5.47]]}}, "density": {"method": "The volume that VASP's r²SCAN+rVV10 gave after the learned potential's quench.", "known_error": "It was about 4% under the measured density in 32 chalcogenide glasses and films.", "g_per_cm3": 4.02}, "thermal_conductivity": {"method": "Calculated by the harmonic theory of Allen and Feldman, in r²SCAN+rVV10 without spin, by our plane-wave PAW DFT code. That relaxed the cell's atoms again at its volume, to 0.003 eV/Å, and found its force constants by perturbation theory, at 300 eV and Γ. They were interpolated to 4×4×4 wavevectors, with the long-ranged forces of the Born charges. A mode's diffusivity sums its couplings to the others by the heat flux, and we gave that sum's delta function a Gaussian's standard deviation of 0.4 meV, which is four spacings of the lower half of the modes. The modes have Bose–Einstein statistics, and the structure is frozen at every temperature. Anharmonicity, the long free paths of sound waves, any electrons' heat and a film's interfaces are left out.", "known_error": "It usually reads low, and it failed its check on changes. For about 35 chalcogenide glasses and films at room temperature, it gave a median of about 0.75 of the measured value, and 0.6 to 1.15 for eight in ten. Most bulk selenides read about 0.7, as did Ge₂Sb₂Te₅, the best-measured film, while one laboratory's films and two Te-rich glasses mostly read high. It followed the changes among bulk Ge–Ga–Se glasses, but among like tellurides it did worse than assuming none. Other temperatures are unchecked, and many such glasses soften or crystallise below 600 K.", "at_300_k_w_per_m_k": 0.143, "along_x_y_and_z_at_300_k_w_per_m_k": [0.15, 0.149, 0.132], "by_temperature_w_per_m_k": {"100 K": 0.133, "150 K": 0.139, "200 K": 0.142, "250 K": 0.143, "300 K": 0.143, "400 K": 0.144, "500 K": 0.144, "600 K": 0.145}}, "dielectric_response": {"method": "Perturbation theory in r²SCAN+rVV10 by our DFT code, on one shifted k-point, with the ions' part from the harmonic modes at Γ. One soft mode can dominate that part in a cell.", "known_error": "These weren't checked against measurements, and defect levels in a quenched cell's gap can inflate them. In 99 chalcogenide cells the electronic constant was a median 6% above that of a method in VASP, and the static one 9%.", "electronic_dielectric_constant": 9.11, "static_dielectric_constant": 14.4, "mean_born_charges_e": {"As": 1.83, "S": -0.74, "Se": -0.4, "Te": 1.08}}, "notes_on_the_results": {"remarks": ["One melt gave no relaxation. The relaxation stalled."]}, "run_times": ["r²SCAN+rVV10 relaxation, perturbation theory with a field and Allen–Feldman sums in our DFT code (97 atoms): 860 s on 16 vCPUs (AMD EPYC)."]}